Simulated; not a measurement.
{"material": "amorphous SiO₂/largely crystalline HfO₂ with an oxide layer of 75% Zr and 25% Ca", "family": "dipole layers between amorphous silica and largely crystalline hafnia", "design": {"dopant": "Zr", "codopant": "Ca", "share": 25}, "added_cations_1e14_per_cm2": {"Ca": 1.81, "Zr": 5.44}, "method": "Learned potentials made this structure. NEP89 quenched the two films, and PET-MAD relaxed them, and then, with every mass set to 25 u, melted the middle of the stack at 5000 K, held it at 3200 K for 4.5 ps, cooled it to 1400 K in 9 ps and then to 100 K, and relaxed it. r²SCAN at 500 eV (PAW, Γ point, dipole correction) then relaxed it for up to 12 steps, towards 0.12 eV/Å. Atoms tagged 0 stayed where the potentials put them, and those tagged 2 moved as one body. The undoped stacks' and crystalline oxides' values were calculated beforehand in the DFT code, with the same PAW files. A threshold shift is the vacuum step of a blank, which is the same stack with a layer of HfO₂, less this stack's.", "check_against_measurements": "This method missed its check: for six elements, differences between mean shifts were 0.32 V off, where 0.25 was allowed and predicting no change gives 0.44. That supports a large change's direction, and not its size. The other quantities are unchecked. No measured shift was compared for Ca. No measured shift was compared for Zr.", "limits": "There is no silicon channel, gate metal or fixed charge, and the layer was put at the interface by hand. The potentials have no explicit long-range electrostatics. PET-MAD's energies favour large dipoles more than r²SCAN's do, so it probably exaggerates differences between layers. The slab's free faces can set its gap. The melt's height is fixed by an assumed volume for each oxide, which the added thickness mostly repeats.", "note": "This is one small glass. Its step scatters from glass to glass by 0.6 to 1.2 V, depending on the layer, so only the mean of many is a prediction. A state's shares are as the DFT code divides it among the atoms, and another division would give other shares.", "zero_of_the_shifts": "The blank only adds HfO₂ to HfO₂, which should shift nothing, yet its vacuum step lies 0.26 ± 0.05 V from that of the stack with no layer, for an unknown cause. So the zero of these shifts is unsure by about that much, and those from the blank were mostly more negative than the measured ones.", "threshold_shift_of_all_cells_V": {"mean": -0.308, "standard_error": 0.065, "cells": 126, "mean_from_the_stack_with_no_layer": -0.053}, "r2SCAN": {"vacuum_step_hafnia_less_silica_eV": -2.019, "slab_gap_eV": 3.422, "highest_filled_state_shares": {"Si": 0.04, "O": 0.94, "Hf": 0.0, "Zr": 0.0, "Ca": 0.02}, "lowest_empty_state_shares": {"Si": 0.0, "O": 0.39, "Hf": 0.61, "Zr": 0.0, "Ca": 0.0}, "threshold_shift_V": 0.418, "largest_force_left_eV_per_angstrom": 0.074, "dopants": {"Ca": {"effective_coordination_number": 3.99, "oxygen_bond_angstrom": 2.293, "share_of_its_oxygens_on_Si": 0.38, "share_of_its_oxygens_on_Hf": 0.5}, "Zr": {"effective_coordination_number": 5.27, "oxygen_bond_angstrom": 2.077, "share_of_its_oxygens_on_Si": 0.2, "share_of_its_oxygens_on_Hf": 0.72}}, "Si_O_Si_bridges": 44, "oxygens_on_one_Si": 8, "O_O_bonds": 0}, "structure_from_the_learned_potentials": {"cell_angstrom": [10.5, 10.5, 29.0], "elements": "Si Si Si Si O Si O O O O O O O O Si O Si O O O O Si Si O Si O Si Si O Si O Si O O Si O O Si Si O Si O O O Si O Si O O O O O O O O Si O O O Si O O O O O O Si O O O Si O O O O Hf Hf Hf O O Hf O Hf O Hf O O Hf O O Hf Hf O O Hf Hf O O Hf Hf O O O O Hf O O Hf O Hf O O Hf O O O O O O O Hf O O O O Hf Hf O O O O O Hf Hf O O O O O O O O Hf Hf Zr Ca Zr O O O O Ca O O Zr Zr Zr O O Zr O O O O O O", "tags": "1011010101001010100110011001000000101001000111001101111100101101010111101222222221111221111221211111112211122121212122121112112122111222121222221111111111111111111111", "positions_angstrom": [[5.258, 9.577, 11.929], [0.029, 0.477, 6.226], [3.138, 2.561, 11.769], [1.272, 1.122, 9.863], [0.359, 4.674, 5.587], [9.111, 2.424, 11.042], [9.82, 3.483, 7.609], [8.322, 1.05, 11.529], [0.684, 6.24, 7.797], [6.846, 9.231, 11.721], [0.181, 1.954, 5.575], [3.672, 9.9, 7.879], [10.288, 7.529, 10.108], [10.15, 7.222, 5.598], [4.31, 4.041, 9.459], [7.643, 7.976, 5.676], [10.291, 6.182, 9.168], [6.54, 6.491, 7.474], [8.519, 3.264, 5.307], [4.775, 10.165, 10.456], [2.229, 0.146, 14.311], [5.299, 6.483, 8.486], [2.772, 0.63, 7.277], [3.647, 2.339, 13.267], [8.24, 9.962, 11.306], [7.267, 3.893, 7.529], [9.726, 9.904, 8.747], [1.943, 5.02, 10.771], [4.418, 3.445, 7.978], [9.18, 8.419, 6.103], [9.658, 9.838, 5.427], [4.358, 3.107, 6.408], [4.987, 6.878, 5.396], [2.139, 1.494, 8.505], [6.29, 2.766, 16.317], [1.559, 10.446, 6.435], [6.971, 4.251, 16.21], [0.732, 6.16, 6.167], [6.57, 6.749, 5.886], [5.203, 7.992, 9.084], [3.713, 6.039, 6.058], [9.44, 8.628, 7.722], [3.912, 6.239, 7.662], [4.345, 3.025, 10.735], [4.129, 9.194, 9.29], [2.527, 6.36, 11.472], [8.556, 4.02, 8.484], [9.779, 0.637, 7.671], [4.148, 8.36, 12.197], [10.156, 6.516, 12.648], [2.232, 6.563, 5.665], [0.02, 2.032, 10.262], [5.371, 5.288, 9.59], [9.422, 9.09, 12.075], [8.287, 3.153, 9.813], [10.354, 7.774, 11.743], [7.074, 5.351, 5.236], [8.817, 5.601, 8.807], [9.33, 3.323, 12.297], [9.993, 3.36, 5.998], [0.451, 5.113, 10.207], [2.34, 1.287, 11.104], [3.708, 4.437, 5.71], [0.616, 10.128, 9.599], [3.584, 1.677, 6.319], [4.291, 10.431, 16.218], [7.146, 3.866, 5.904], [2.814, 4.634, 9.497], [2.806, 8.519, 9.961], [8.452, 9.812, 9.707], [2.743, 7.965, 11.48], [5.812, 2.971, 5.674], [0.663, 0.655, 19.961], [0.686, 6.688, 23.711], [7.689, 6.688, 23.704], [4.189, 0.069, 22.234], [5.938, 2.733, 23.334], [7.688, 0.071, 22.235], [5.938, 4.204, 21.942], [9.44, 6.732, 21.749], [9.437, 2.733, 23.341], [5.925, 10.442, 18.319], [0.567, 9.713, 14.243], [4.403, 2.806, 19.39], [8.941, 0.882, 15.874], [5.939, 6.732, 21.748], [9.439, 4.204, 21.95], [0.557, 3.734, 17.007], [9.539, 8.232, 17.826], [2.315, 5.775, 17.968], [7.67, 9.379, 18.311], [7.689, 5.319, 22.231], [7.684, 3.881, 23.762], [0.678, 5.728, 20.145], [0.689, 5.321, 22.237], [4.013, 9.688, 18.218], [9.624, 2.72, 16.125], [7.695, 0.244, 20.1], [9.546, 6.902, 19.618], [2.596, 1.767, 19.644], [6.808, 2.426, 17.865], [0.271, 10.284, 16.238], [2.435, 1.484, 21.752], [2.437, 9.457, 21.95], [9.275, 1.614, 19.714], [4.234, 8.088, 19.511], [0.59, 7.926, 15.142], [0.686, 0.071, 22.237], [5.94, 1.481, 21.751], [5.936, 6.848, 19.613], [2.434, 6.735, 21.753], [2.08, 3.255, 18.429], [4.188, 5.32, 22.233], [4.072, 5.579, 19.995], [4.19, 6.686, 23.707], [5.307, 7.909, 15.227], [9.437, 9.455, 21.945], [4.189, 3.878, 23.76], [4.134, 0.34, 20.061], [5.939, 9.453, 21.945], [6.005, 1.564, 19.617], [7.617, 2.839, 20.072], [7.777, 5.535, 20.09], [0.688, 1.438, 23.712], [7.735, 8.027, 19.822], [0.674, 9.724, 18.169], [2.438, 2.733, 23.337], [9.782, 3.219, 18.679], [7.687, 9.13, 23.762], [0.685, 9.131, 23.762], [0.682, 8.272, 19.721], [1.354, 8.518, 12.206], [2.344, 6.97, 19.575], [2.437, 7.983, 23.338], [4.189, 9.128, 23.761], [0.688, 3.881, 23.764], [9.496, 0.386, 14.104], [7.688, 1.438, 23.711], [2.42, 0.46, 18.137], [4.187, 1.436, 23.706], [2.438, 4.206, 21.948], [9.438, 1.484, 21.755], [5.938, 7.982, 23.334], [9.437, 7.982, 23.335], [3.248, 1.654, 15.104], [0.038, 4.519, 13.479], [5.86, 9.8, 15.181], [7.66, 9.682, 16.222], [6.881, 1.546, 15.422], [4.278, 5.516, 16.31], [2.345, 8.45, 17.748], [2.556, 6.924, 15.978], [5.286, 10.382, 13.334], [7.95, 6.687, 15.385], [6.134, 6.343, 16.267], [3.884, 4.461, 18.059], [9.666, 6.884, 16.17], [0.459, 5.331, 15.778], [1.866, 2.843, 15.761], [7.866, 4.198, 18.492], [9.226, 0.357, 18.099], [6.284, 7.795, 17.768], [9.274, 5.67, 17.916], [5.967, 5.28, 18.286], [4.66, 2.803, 16.384], [2.052, 3.838, 11.896]]}, "structure_after_r2SCAN": {"cell_angstrom": [10.5, 10.5, 29.0], "elements": "Si Si Si Si O Si O O O O O O O O Si O Si O O O O Si Si O Si O Si Si O Si O Si O O Si O O Si Si O Si O O O Si O Si O O O O O O O O Si O O O Si O O O O O O Si O O O Si O O O O Hf Hf Hf O O Hf O Hf O Hf O O Hf O O Hf Hf O O Hf Hf O O Hf Hf O O O O Hf O O Hf O Hf O O Hf O O O O O O O Hf O O O O Hf Hf O O O O O Hf Hf O O O O O O O O Hf Hf Zr Ca Zr O O O O Ca O O Zr Zr Zr O O Zr O O O O O O", "tags": "1011010101001010100110011001000000101001000111001101111100101101010111101222222221111221111221211111112211122121212122121112112122111222121222221111111111111111111111", "positions_angstrom": [[5.216, 9.62, 11.806], [0.029, 0.477, 6.226], [3.129, 2.593, 11.72], [1.251, 1.142, 9.854], [0.359, 4.674, 5.587], [9.054, 2.424, 11.012], [9.82, 3.483, 7.609], [8.213, 1.059, 11.413], [0.684, 6.24, 7.797], [6.802, 9.22, 11.678], [0.181, 1.954, 5.575], [3.672, 9.9, 7.879], [10.252, 7.545, 10.103], [10.15, 7.222, 5.598], [4.309, 4.066, 9.439], [7.643, 7.976, 5.676], [10.28, 6.197, 9.158], [6.54, 6.491, 7.474], [8.519, 3.264, 5.307], [4.744, 10.192, 10.348], [2.055, 0.463, 13.977], [5.299, 6.483, 8.486], [2.772, 0.63, 7.277], [3.692, 2.479, 13.208], [8.182, 9.97, 11.257], [7.267, 3.893, 7.529], [9.726, 9.904, 8.747], [1.94, 5.051, 10.75], [4.418, 3.445, 7.978], [9.18, 8.419, 6.103], [9.658, 9.838, 5.427], [4.358, 3.107, 6.408], [4.987, 6.878, 5.396], [2.139, 1.494, 8.505], [6.095, 3.09, 15.955], [1.559, 10.446, 6.435], [6.763, 4.576, 15.844], [0.732, 6.16, 6.167], [6.57, 6.749, 5.886], [5.211, 7.985, 9.09], [3.713, 6.039, 6.058], [9.44, 8.628, 7.722], [3.912, 6.239, 7.662], [4.328, 3.032, 10.689], [4.113, 9.165, 9.243], [2.5, 6.38, 11.504], [8.556, 4.02, 8.484], [9.779, 0.637, 7.671], [4.11, 8.415, 12.119], [10.086, 6.581, 12.675], [2.232, 6.563, 5.665], [-0.015, 2.033, 10.26], [5.38, 5.296, 9.592], [9.405, 9.16, 12.068], [8.248, 3.156, 9.791], [10.318, 7.803, 11.731], [7.074, 5.351, 5.236], [8.817, 5.601, 8.807], [9.246, 3.316, 12.272], [9.993, 3.36, 5.998], [0.443, 5.142, 10.209], [2.32, 1.309, 11.094], [3.708, 4.437, 5.71], [0.602, 10.14, 9.613], [3.584, 1.677, 6.319], [4.091, 10.724, 15.908], [7.146, 3.866, 5.904], [2.824, 4.695, 9.484], [2.783, 8.476, 9.886], [8.437, 9.764, 9.679], [2.707, 7.986, 11.42], [5.812, 2.971, 5.674], [0.478, 1.022, 19.563], [0.489, 7.081, 23.315], [7.492, 7.081, 23.308], [3.992, 0.462, 21.837], [5.741, 3.126, 22.938], [7.491, 0.464, 21.839], [5.741, 4.597, 21.545], [9.243, 7.126, 21.352], [9.24, 3.126, 22.944], [5.751, 10.784, 17.928], [0.396, 10.042, 13.913], [4.216, 3.157, 19.007], [8.77, 1.271, 15.495], [5.742, 7.125, 21.352], [9.242, 4.597, 21.553], [0.369, 4.131, 16.708], [9.358, 8.576, 17.439], [2.134, 6.14, 17.591], [7.509, 9.732, 17.929], [7.492, 5.712, 21.834], [7.487, 4.274, 23.365], [0.481, 6.093, 19.744], [0.492, 5.714, 21.84], [3.825, 10.04, 17.877], [9.454, 3.126, 15.747], [7.504, 0.616, 19.713], [9.356, 7.262, 19.213], [2.405, 2.126, 19.254], [6.659, 2.754, 17.489], [0.108, 10.686, 15.888], [2.238, 1.877, 21.355], [2.24, 9.85, 21.554], [9.076, 1.979, 19.323], [4.06, 8.445, 19.156], [0.423, 8.311, 14.894], [0.489, 0.464, 21.84], [5.743, 1.874, 21.354], [5.76, 7.218, 19.219], [2.237, 7.128, 21.356], [1.893, 3.626, 18.082], [3.991, 5.713, 21.836], [3.881, 5.944, 19.612], [3.993, 7.079, 23.31], [5.067, 8.22, 14.904], [9.24, 9.848, 21.548], [3.992, 4.272, 23.363], [3.941, 0.705, 19.674], [5.742, 9.846, 21.548], [5.82, 1.924, 19.218], [7.421, 3.21, 19.688], [7.588, 5.905, 19.695], [0.49, 1.832, 23.315], [7.555, 8.4, 19.446], [0.492, 10.081, 17.788], [2.241, 3.126, 22.94], [9.585, 3.587, 18.318], [7.49, 9.523, 23.365], [0.488, 9.524, 23.366], [0.479, 8.638, 19.348], [1.32, 8.563, 12.118], [2.154, 7.342, 19.18], [2.24, 8.376, 22.942], [3.992, 9.521, 23.364], [0.491, 4.274, 23.368], [9.366, 0.754, 13.76], [7.491, 1.831, 23.314], [2.244, 0.853, 17.716], [3.99, 1.83, 23.309], [2.241, 4.599, 21.551], [9.24, 1.877, 21.358], [5.741, 8.375, 22.938], [9.24, 8.375, 22.938], [3.009, 1.902, 14.968], [0.007, 4.491, 13.416], [5.708, 10.085, 14.925], [7.546, 10.017, 15.843], [6.697, 1.875, 15.071], [4.09, 5.816, 15.944], [2.163, 8.811, 17.42], [2.386, 7.249, 15.578], [5.207, 10.592, 13.08], [7.725, 7.043, 14.994], [5.941, 6.661, 15.881], [3.704, 4.816, 17.698], [9.465, 7.213, 15.748], [0.321, 5.704, 15.47], [1.624, 3.223, 15.404], [7.667, 4.555, 18.102], [9.038, 0.724, 17.72], [6.11, 8.151, 17.382], [9.069, 6.018, 17.509], [5.78, 5.642, 17.911], [4.469, 3.113, 16.113], [2.021, 3.847, 11.842]]}, "run_times": ["melt and quench of 2 cells with the learned potential PET-MAD, 64 runs (166 atoms): 1,982 to 6,646 s each on 4 vCPUs (AMD EPYC, Intel Xeon).", "r²SCAN relaxation, 126 runs (166 atoms): 110 to 870 s each on 16 vCPUs (AMD EPYC, Intel Xeon).", "HSE06 single point, 4 runs (166 atoms): 451 to 991 s each on 16 vCPUs (AMD EPYC, Intel Xeon)."]}